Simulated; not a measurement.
{"formula": "AgCuZnSnTe4", "space_group": "I-4", "property": "Seebeck coefficient against doping and temperature", "of": {"carriers": "holes"}, "method": {"name": "Boltzmann equation at a constant relaxation time, on HSE06's bands with spin–orbit coupling, as our own script fitted them to its levels and r²SCAN's", "program": "The DFT code and BoltzTraP2 26.3.1", "known_error": "In our tests on five undoped semimetals at 300 K, it had the wrong sign in two, and missed the measured coefficients by 8 to 79 μV/K, while it gave another, Fe₂VAl, a false gap of about 1 eV. In later tests with the DFT code on ScAs and WSi₂, whose bands overlap by over 1 eV, it had the right signs, and missed their small coefficients by up to 7 μV/K. Our only test on a doped crystal whose bands overlap by over 0.1 eV in r²SCAN was Cu₃SbSe₄, which is really a semiconductor, and there it missed measured coefficients by up to 370 μV/K."}, "notes": ["BoltzTraP2 interpolated the bands from 253 k-points that symmetry leaves distinct, and misses further points near the edges by about 1 meV.", "The undoped values hang on the gap, and the coefficient above all on the assumption that electrons and holes have the same relaxation time. At 300 K they hold only for a perfect crystal, since a real one's defects can outnumber so few carriers.", "Each mass is that of one parabolic band with as many holes and the same conductivity or Seebeck coefficient. Those are of the holes alone, and count the undoped crystal's own among them.", "The values without an axis are for grains of all orientations side by side.", "While one sign of carrier conducts, the coefficient depends on how the relaxation time changes with energy, and not on its length. The second set of values has scattering in proportion to the density of states, which in doped crystals missed measurements by more, nearly always falling short, and sometimes had the wrong sign.", "Doping only moves the Fermi level in the static crystal's bands, which is crude at 10²¹ per cm³. Phonon drag and polarons are left out, and whether the crystal can be so doped or so heated isn't calculated.", "The remaining notes are on the crystal's structure and ground state.", "r²SCAN+rVV10 puts Cu's and Ag's filled d levels too high, so such a compound's gap is typically 0.6 to 1.1 eV too narrow, and can close."], "caution": "Some of these results are doubtful; see the notes after them.", "structure": {"cell": {"a": 6.198, "c": 12.423}, "sites": [["Ag", "2a", 0, 0, 0], ["Cu", "2b", 0, 0, 0.5], ["Zn", "2c", 0, 0.5, 0.25], ["Sn", "2d", 0, 0.5, 0.75], ["Te", "8g", 0.2263, 0.2468, 0.3807]], "relaxed_in": "r²SCAN+rVV10", "starting_structure": "a calculated one from the Open Quantum Materials Database"}, "values": {"net_doping_per_cm3": [1e+18, 1e+19, 1e+20, 1e+21], "seebeck_coefficient_microvolt_per_K": {"300 K": [414, 232, 85, 28], "600 K": [-18, 285, 153, 56], "900 K": [-60, 90, 199, 84]}, "seebeck_coefficient_with_scattering_by_density_of_states_microvolt_per_K": {"300 K": [316, 163, 47, 5], "600 K": [-150, 160, 93, 13], "900 K": [-121, -43, 118, 22]}, "seebeck_coefficient_by_axis_microvolt_per_K": {"a": {"300 K": [412, 230, 85, 28], "600 K": [-41, 280, 153, 57], "900 K": [-87, 65, 199, 87]}, "c": {"300 K": [420, 236, 86, 28], "600 K": [37, 296, 153, 55], "900 K": [8, 146, 200, 80]}}, "conductivity_over_relaxation_time_1e18_per_ohm_m_s": {"300 K": [0.062, 0.62, 6.2, 47], "600 K": [0.28, 0.65, 5.9, 46], "900 K": [1.3, 1.3, 5.6, 45]}, "conductivity_over_relaxation_time_by_axis_1e18_per_ohm_m_s": {"a": {"300 K": [0.063, 0.62, 6.2, 47], "600 K": [0.29, 0.65, 5.9, 46], "900 K": [1.4, 1.3, 5.6, 45]}, "c": {"300 K": [0.061, 0.61, 6.4, 47], "600 K": [0.25, 0.65, 6.0, 46], "900 K": [1.1, 1.2, 5.7, 45]}}, "undoped_seebeck_coefficient_microvolt_per_K": {"300 K": -252, "600 K": -122, "900 K": -77}, "undoped_seebeck_coefficient_with_scattering_by_density_of_states_microvolt_per_K": {"300 K": -377, "600 K": -188, "900 K": -127}, "undoped_seebeck_coefficient_by_axis_microvolt_per_K": {"a": {"300 K": -267, "600 K": -143, "900 K": -103}, "c": {"300 K": -216, "600 K": -70, "900 K": -10}}, "undoped_conductivity_over_relaxation_time_1e18_per_ohm_m_s": {"300 K": 0.0081, "600 K": 0.3, "900 K": 1.3}, "undoped_conductivity_over_relaxation_time_by_axis_1e18_per_ohm_m_s": {"a": {"300 K": 0.0085, "600 K": 0.32, "900 K": 1.4}, "c": {"300 K": 0.0072, "600 K": 0.26, "900 K": 1.1}}, "undoped_carriers_of_each_sign_per_cm3": {"300 K": 3.5e+16, "600 K": 1.6e+18, "900 K": 8e+18}, "fermi_level_below_the_valence_band_top_eV": {"300 K": [-0.05, 0.02, 0.14, 0.46], "600 K": [-0.13, -0.04, 0.11, 0.45], "900 K": [-0.15, -0.1, 0.08, 0.43]}, "conductivity_mass_in_electron_masses": {"300 K": [0.45, 0.46, 0.45, 0.6], "600 K": [0.46, 0.46, 0.48, 0.61], "900 K": [0.49, 0.49, 0.51, 0.63]}, "seebeck_mass_in_electron_masses": {"300 K": [0.56, 0.59, 0.65, 0.92], "600 K": [0.64, 0.64, 0.68, 0.96], "900 K": [0.7, 0.7, 0.73, 0.98]}, "highest_power_factor_over_relaxation_time_1e10_W_per_m_K2_s": {"300 K": 4.8, "600 K": 15, "900 K": 32}, "doping_at_that_power_factor_per_cm3": {"300 K": 6e+19, "600 K": 1e+21, "900 K": 1e+21}, "seebeck_coefficient_at_that_power_factor_microvolt_per_K": {"300 K": 117, "600 K": 56, "900 K": 84}, "with_a_coefficient_of_at_least_100_microvolt_per_K": {"highest_power_factor_over_relaxation_time_1e10_W_per_m_K2_s": {"600 K": 14, "900 K": 31}, "doping_at_that_power_factor_per_cm3": {"600 K": 3e+20, "900 K": 6e+20}, "seebeck_coefficient_at_that_power_factor_microvolt_per_K": {"600 K": 100, "900 K": 101}}, "gap_of_these_bands_eV": 0.24}, "ground_state": {"method": "r²SCAN+rVV10", "program": "dft", "energy_above_hull_meV_per_atom": 26, "magnetic_order": "none"}, "notes_on_the_results": {"notes": ["The bands are r²SCAN's, corrected by a fit to HSE06's own levels at 47 k-points. Near the edges the fit misses a point that is left out of it by about 17 meV, on average.", "The bands have a gap of 0.24 eV, against an overlap of 0.15 eV in r²SCAN with spin–orbit coupling. HSE06 was made self-consistent on a thin k-mesh, which can widen a narrow gap by about 0.05 eV.", "Within 0.3 eV of their top, the valence bands have maxima at Γ (one valley) and at Γ (one valley, 0.04 eV lower).", "If the real crystal has a gap, even HSE06 may leave it too narrow or closed, since the structure was relaxed without one, which can move the bonds that set it.", "The undoped crystal's own electrons and holes change the coefficient by 10 μV/K or more up to 10¹⁹ per cm³ at 600 K and up to 10¹⁹ at 900 K, and the second set's often at heavier doping and lower temperature too. Those values, of which some even have their sign reversed, hang on the gap, and on giving electrons and holes the same relaxation time.", "The highest power factor is sought among the dopings of 10¹⁷ to 10²¹ per cm³ that give the coefficient the carriers' own sign, and leave the Fermi level within 0.5 eV of the gap. At 600 and 900 K it is still rising at one of those limits. At 600 and 900 K its coefficient is under 100 μV/K in size, so the carriers' own conduction of heat would leave a poor thermoelectric."]}, "run_times": {"this_property": ["r²SCAN single point, 2 runs (8 atoms): 9 s (36 k-points) and 49 s (432 k-points) on 4 vCPUs (Intel Xeon).", "r²SCAN single point with band energies, 2 runs (8 atoms, 200 k-points): 33 s (bands at 18 k-points) and 54 s (bands at 143 k-points) on 4 vCPUs (Intel Xeon).", "r²SCAN single point with band energies (8 atoms, 200 k-points, bands at 476 k-points): 4 s on one H100 GPU.", "r²SCAN+SOC single point with band energies, 10 runs (8 atoms, 245 k-points): from 29 s (bands at 5 k-points) to 73 s (bands at 98 k-points) on 16 vCPUs (AMD EPYC), summing to 9.2 min.", "Gaussian-process model of a hybrid's correction to the bands, 4 runs: 1 to 3 s each on 4 vCPUs, summing to 8 s.", "HSE06+SOC single point with band energies, 3 runs (8 atoms, 16 k-points, light settings): from 3.6 min to 4.2 min (both of those: bands at 12 k-points) on 16 vCPUs (AMD EPYC), summing to 12 min.", "BoltzTraP2, band interpolation and Boltzmann transport (8 atoms, 8 bands, 253 irreducible k-points): 7 s on 4 vCPUs (Intel Xeon).", "BoltzTraP2, band interpolation and search for valleys (8 atoms, 8 bands, 253 irreducible k-points): 6 s on 4 vCPUs (Intel Xeon).", "Together these used 5.8 vCPU-hours and 4 s of an H100."]}}